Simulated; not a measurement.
{"formula": "Cs3YF7", "space_group": "Cm", "property": "electric field gradients and quadrupole couplings", "method": {"name": "r²SCAN", "program": "dft", "known_error": "In our tests on 74 crystals, none a known magnet or with a U, 83 quadrupole couplings lay typically 10% from the measured ones, but small ones can be far off, and in four salts with nearly degenerate d orbitals Fe's Mössbauer splittings were mostly 1.6 to 3 times too large."}, "notes": ["The gradients are for atoms at rest. Vzz is the tensor's principal value of largest size. A coupling is the size of eQVzz/h, for the isotope's tabulated quadrupole moment Q (Stone, IAEA, INDC(NDS)-0833, 2021). A site's number counts its element's sites in the structure's order.", "The gradients are those of the magnetic state, whose order, uneven filling of the orbitals or slight distortion can give a site a gradient or an asymmetry that the structure's symmetry forbids. Where it makes a site's atoms differ, the largest is given. An NQR line leaves out the hyperfine field of that order, which would split it.", "The remaining notes are on the crystal's structure and ground state.", "Where the moments lie on non-metals, the gap in r²SCAN can be far narrower than a hybrid functional's.", "r²SCAN can choose the wrong magnetic order, or give one to a crystal that really has none."], "caution": "Some of these results are doubtful; see the notes after them.", "structure": {"cell": {"a": 9.814, "b": 10.204, "c": 6.702, "beta": 132.02}, "sites": [["Cs", "2a", 0, 0, 0], ["Cs", "4b", 0.0317, 0.2624, 0.531], ["Y", "2a", 0.4762, 0, 0.9759], ["F", "2a", 0.2066, 0, 0.5763], ["F", "2a", 0.3591, 0, 0.1586], ["F", "2a", 0.6433, 0, 0.872], ["F", "4b", 0.2317, 0.405, 0.3938], ["F", "4b", 0.4422, 0.2131, 0.9168]], "relaxed_in": "r²SCAN", "starting_structure": "a calculated one from the Alexandria database"}, "values": {"sites": {"Cs1": {"Vzz_1e21_V_per_m2": 3.85, "asymmetry": 0.67, "Vzz_axis": "along c", "isotope": "133Cs", "quadrupole_coupling_size_MHz": 0.32, "highest_NQR_line_MHz": 0.065}, "Cs2": {"Vzz_1e21_V_per_m2": 5.79, "asymmetry": 0.64, "Vzz_axis": "at 82° to its shortest bond (to F)", "isotope": "133Cs", "quadrupole_coupling_size_MHz": 0.48, "highest_NQR_line_MHz": 0.098}, "Y": {"Vzz_1e21_V_per_m2": 4.58, "asymmetry": 0.06}, "F1": {"Vzz_1e21_V_per_m2": -1.45, "asymmetry": 0.76}, "F2": {"Vzz_1e21_V_per_m2": 0.66, "asymmetry": 0.97}, "F3": {"Vzz_1e21_V_per_m2": 0.72, "asymmetry": 0.34}, "F4": {"Vzz_1e21_V_per_m2": 24.1, "asymmetry": 0.13}, "F5": {"Vzz_1e21_V_per_m2": -1.02, "asymmetry": 0.69}}}, "ground_state": {"method": "r²SCAN", "program": "dft", "energy_above_hull_meV_per_atom": 25, "magnetic_order": "ferromagnetic", "kind_of_order_is_decided_in_this_method": false}, "notes_on_the_results": {"notes": ["Where the asymmetry is near 1, Vzz's sign and axis say little.", "The remaining notes are on the crystal's structure and ground state.", "The magnetic order is undecided, since the lowest states are too close to rank with confidence.", "The gap depends on the order: in r²SCAN and on the same k-points, another state, with opposed spins and no net moment, has a gap that is 0.06 eV wider."]}, "run_times": {"this_property": ["r²SCAN single point with electric field gradients (11 atoms, 192 k-points, spin-polarised): 23 s on 16 vCPUs (Intel Xeon)."]}}